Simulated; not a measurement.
{"formula": "Mg4Zn3Sn", "space_group": "P4/mmm", "property": "optical response and colour of a metal", "method": {"name": "r²SCAN", "program": "dft", "known_error": "In our tests on 21 metals, its reflectance near 633 nm missed the measured one by 4 percentage points in the median, but by 19 to 28 in copper, TiN and AuAl₂, and in an earlier test by 38 in VN."}, "notes": ["The spectrum is that of independent particles, without local fields or spin–orbit coupling. The free electrons' damping isn't calculated, but taken as 0.1 eV. The transitions between bands are smeared by 0.1 eV, and their lifetimes, which would smooth peaks and dips, are left out.", "A reflectance is a flat surface's at normal incidence, and the colour is that of its mirror reflection in daylight. They and ε are means over polarisations. The film is free-standing and has that mean ε, and the sunlight is AM1.5G. The sphere is far smaller than the wavelength, and a value for a range is a mean over photon energy. The dip is the lowest clear local minimum from 390 to 750 nm, and its place is only rough.", "The lowest plasmon is taken as the first energy at which ε₁ rises through zero with an ε₂ under 2, or under 5 if that zero is sharp. The strongest peak of energy loss can lie far higher. Over 8 eV ε₁ often grazes zero, so the plasmon can be many eV wide, and another zero could have counted. Its energy hasn't been tested against measurement."], "values": {"unscreened_plasma_energy_of_free_electrons_eV": 8.52, "least_unscreened_plasma_energy_over_polarisations_eV": 8.2, "polarisation_of_plasmon_and_onset": "along c", "lowest_plasmon_eV": 12.18, "interband_onset_eV": null, "reflectance_percent": {"450 nm": 79, "550 nm": 75, "633 nm": 77, "650 nm": 78}, "permittivity_at_633_nm": {"ε1": -23, "ε2": 21}, "dip_in_reflectance": {"wavelength_nm": 560, "reflectance_percent": 75}, "interband_ε2": {"0.5 eV": 83, "0.75 eV": 48, "1 eV": 29, "1.25 eV": 17, "1.5 eV": 31, "2 eV": 20, "3 eV": 8.9, "5 eV": 1.8}, "plasmonic_quality_−ε1/ε2_at_633_nm": 1.1, "colour_CIELAB": {"L*": 90, "a*": 1, "b*": -2, "C*": 3}, "sunlight_absorbed_by_an_opaque_piece_percent": 17, "daylight_through_a_10_nm_film_percent": 16, "width_of_hyperbolic_range_eV": 0.0, "absorption_of_a_small_sphere_in_water_um2_per_um3": {"400 to 700 nm": 8.1, "700 to 1350 nm": 1.9}, "mean_interband_ε2_from_800_to_2500_nm": 36}, "structure": {"cell": {"a": 4.364, "c": 7.933}, "sites": [["Mg", "4i", 0, 0.5, 0.2299], ["Zn", "1a", 0, 0, 0], ["Zn", "1b", 0, 0, 0.5], ["Zn", "1c", 0.5, 0.5, 0], ["Sn", "1d", 0.5, 0.5, 0.5]], "relaxed_in": "r²SCAN", "starting_structure": "a calculated one from the Alexandria database"}, "ground_state": {"method": "r²SCAN", "program": "dft", "energy_above_hull_meV_per_atom": 134, "magnetic_order": "none"}, "notes_on_the_results": {"notes": ["The free electrons' plasma energy is 8.52 eV (8.2 across c and 9.1 along c). The plasmon is given for light polarised along c, where the crystal conducts best. With the transitions between bands, the lowest plasmon lies at 12.18 eV, where that polarisation's ε₁ rises through zero and ε₂, with the free electrons' part, is 0.32.", "Up to 8 eV, the mean ε₂ of the transitions between bands has a local peak of 31 at 1.5 eV. For light polarised along c, the ε₂ of the transitions between bands is already over 1 at 0.3 eV, the lowest energy that is looked at, so no onset is given. A clear window, in which it stays under 1 just above the plasmon, is looked for only where the plasmon lies under 5 eV.", "At 633 nm, depending on the polarisation, it reflects 79% across c and 73% along c, a contrast of 6 points.", "The absorption of a small sphere of it in water has no strong, clear peak between 0.5 and 5 eV, but rises to 102 μm² per μm³ by 5 eV. The sphere's plasmon needs ε₁ near −3.5 and a small ε₂."]}, "run_times": {"this_property": ["r²SCAN single point with independent-particle optics (8 atoms, 384 k-points, 192-point k-mesh for the optics, 93 bands, k·p interpolation between the k-points): 60 s on 4 vCPUs (AMD EPYC)."]}}